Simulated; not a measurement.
{"formula": "Ni3Rh3Zn", "space_group": "R-3", "property": "electric field gradients and quadrupole couplings", "method": {"name": "r²SCAN", "program": "our DFT code", "known_error": "In our tests on 74 crystals, none a known magnet or with a U, 83 quadrupole couplings lay typically 10% from the measured ones, but small ones can be far off, and in four salts with nearly degenerate d orbitals Fe's Mössbauer splittings were mostly 1.6 to 3 times too large."}, "notes": ["The gradients are for atoms at rest. Vzz is the tensor's principal value of largest size. A coupling is the size of eQVzz/h, for the isotope's tabulated quadrupole moment Q (Stone, IAEA, INDC(NDS)-0833, 2021).", "The gradient at Ni is less sure than the known error says. In our repeats of gradients over 0.3 × 10²¹ V/m² that passed our other checks, our DFT code's and VASP's sizes differed by over a quarter at 17 of 48 sites of Ni and 12 of 44 of Ir, against 4% of all others.", "The gradients are those of the magnetic state, whose order, uneven filling of the orbitals or slight distortion can give a site a gradient or an asymmetry that the structure's symmetry forbids. Where it makes a site's atoms differ, the largest is given. An NQR line leaves out the hyperfine field of that order, which would split it.", "The remaining notes are on the crystal's structure and ground state.", "r²SCAN can give a metal moments that are too large, or that the real one lacks, and can choose the wrong order."], "caution": "Some of these results are doubtful; see the notes after them.", "structure": {"cell": {"a": 6.875, "c": 12.783}, "sites": [["Ni", "18f", 0.0439, 0.2296, 0.4185], ["Rh", "18f", 0.0447, 0.2455, 0.9166], ["Zn", "6c", 0, 0, 0.2541]], "relaxed_in": "r²SCAN", "starting_structure": "a calculated one from the Alexandria database"}, "values": {"sites": {"Ni": {"Vzz_1e21_V_per_m2": 2.25, "asymmetry": 0.12, "isotope": "61Ni", "quadrupole_coupling_size_MHz": 8.8, "highest_NQR_line_MHz": 4.41}, "Rh": {"Vzz_1e21_V_per_m2": 1.66, "asymmetry": 0.28}, "Zn": {"Vzz_1e21_V_per_m2": 0.77, "asymmetry": 0.0, "Vzz_axis": "along c", "isotope": "67Zn", "quadrupole_coupling_size_MHz": 2.26, "highest_NQR_line_MHz": 0.677}}}, "ground_state": {"method": "r²SCAN", "program": "our DFT code", "energy_above_hull_meV_per_atom": 69, "magnetic_order": "ferromagnetic"}, "notes_on_the_results": {"notes": ["At Ni and Rh, a coarser mesh of k-points may change the gradient by up to a quarter, or by 0.04 × 10²¹ V/m² where it is small."]}, "run_times": {"this_property": ["Our DFT code, r²SCAN single point with electric field gradients, 2 runs (14 atoms, spin-polarised): 54 s (11×11×11 k-mesh) and 72 s (588 k-points) on 16 vCPUs."]}}